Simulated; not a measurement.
{"formula": "Ag3AuTe2", "space_group": "Ibam", "property": "Mössbauer parameters", "of": {"nucleus": "197Au"}, "method": {"name": "r²SCAN+rVV10", "program": "dft", "known_error": "Those of linear gold(I) were 11 to 38% too small, and those of square-planar gold(III) up to 1.9 mm/s off, most of all where the measured one is near zero."}, "notes": ["Spin–orbit coupling is left out, which can move the gradients at and beside Au and Te. In our tests it moved some heavy elements' by next to nothing, and Bi's in Bi₂Se₃ by over half.", "The remaining notes are on the crystal's structure and ground state.", "r²SCAN+rVV10 puts Cu's and Ag's filled d levels too high, so such a compound's gap is typically 0.6 to 1.1 eV too narrow, and can close."], "values": {"sites": {"Au": {"isomer_shift_mm_per_s": null, "quadrupole_splitting_mm_per_s": -3.35, "Vzz_1e21_V_per_m2": -31.4, "asymmetry": 0.19, "Vzz_axis": "towards a neighbouring Te"}}}, "structure": {"cell": {"a": 7.48, "b": 10.156, "c": 7.737}, "sites": [["Ag", "4a", 0, 0, 0.25], ["Ag", "8g", 0, 0.2902, 0.25], ["Au", "4d", 0.5, 0, 0], ["Te", "8j", 0.2081, 0.1431, 0]], "relaxed_in": "r²SCAN+rVV10", "starting_structure": "a calculated one from the Alexandria database"}, "ground_state": {"method": "r²SCAN+rVV10", "program": "dft", "energy_above_hull_meV_per_atom": 85, "magnetic_order": "none"}, "notes_on_the_results": {"notes": ["The parameters are for atoms at rest. Velocities are for the γ ray of 77.3 keV. The splitting has the sign of eQVzz, for the ground level's tabulated quadrupole moment Q of +547 mb (Stone, IAEA, INDC(NDS)-0833, 2021).", "At Au the isomer shift comes out as +2.20 mm/s.", "By Löwdin's projections in the DFT code, Au's d orbitals hold 9.74 electrons, and dxy + dx²−y² − (dxz + dyz)/2 − dz² is +0.15, with z along the axis of Vzz. These counts move charge from anions to cations, so they compare only between sites with like neighbours, and to about 0.03 electron. A positive imbalance makes Vzz more positive, but uneven p orbitals, which aren't counted, often outweigh it.", "The isomer shift is against a source in Pt, from the density at the nucleus by a straight line that is fitted to the measured shifts of 12 sites. It misses those by nearly a fifth of their range, so the shift isn't given as a value.", "The remaining notes are on the crystal's structure and ground state.", "Another structure of this formula, a measured one (COD 1509890) in space group I4_132, lies 82 meV per atom below the crystal."]}, "run_times": {"this_property": ["r²SCAN+rVV10 single point with electric field gradients (12 atoms, 9×9×9 k-mesh): 2.0 min on 4 vCPUs (Intel Xeon).", "r²SCAN+rVV10 single point with electric field gradients on a coarser k-mesh as a check (12 atoms, 300 k-points): 56 s on 4 vCPUs (Intel Xeon).", "r²SCAN+rVV10 single point (12 atoms, 300 k-points): 19 s on 16 vCPUs (AMD EPYC).", "Together these used 17 vCPU-minutes."]}}